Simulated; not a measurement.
{"formula": "BaCdIO6", "space_group": "P312", "property": "relaxed structure and formation energy", "method": {"name": "r²SCAN", "program": "our DFT code", "known_error": "On oxides and halides in our tests, it missed measured formation enthalpies by 0.07 eV per atom and volumes by 1% on average. Its competing phases and elements may have used any of our builds. Put on one zero, their energies agreed within 0.13 meV per atom in nine of ten, but about one magnetic run in fifty ended in another state."}, "notes": ["A learned potential took the relaxation's first steps, and DFT finished it. No distortion of lower symmetry was looked for, except any that an order of spins or orbitals brings, so the crystal may be unstable against one.", "The values with spin–orbit coupling rest on a further run, with no atom moved and the spins started along c. All the others leave it out. In our tests on six compounds, our DFT code and VASP differed by 0.01 eV per atom on average in the coupling's effect on the formation energy.", "The hull is built from a list of measured and predicted phases of these elements, in the same method. Most of those were relaxed by a learned potential and then loosely by DFT, which in a few left the potential's cell as it was.", "The states at the Fermi level are averaged over about 0.1 eV.", "The formation energy is relative to bcc Ba, hcp Cd, solid I₂ and O₂ molecules.", "Our list of phases has no other structure of this formula, so none was compared.", "Without a U, r²SCAN can turn an insulating oxide or halide with moments into a metal.", "r²SCAN can give a metal moments that are too large, or that the real one lacks, and can choose the wrong order."], "structure": {"cell": {"a": 5.565, "c": 5.554}, "sites": [["Ba", "1a", 0, 0, 0], ["Cd", "1d", "1/3", "2/3", 0.5], ["I", "1f", "2/3", "1/3", 0.5], ["O", "6l", 0.4028, 0.0489, 0.6972]], "relaxed_in": "r²SCAN", "before_relaxation": {"source": "a calculated one from the Alexandria database", "space_group": "P312", "cell": {"a": 5.654, "c": 5.611}, "sites": [["Ba", "1a", 0, 0, 0], ["Cd", "1d", "1/3", "2/3", 0.5], ["I", "1f", "2/3", "1/3", 0.5], ["O", "6l", 0.4027, 0.0505, 0.6978]]}}, "values": {"formation_energy_eV_per_atom": -1.187, "energy_above_hull_meV_per_atom": 96, "cohesive_energy_eV_per_atom": 3.57, "band_gap_eV": 0.0, "states_at_fermi_level_per_eV_per_atom": 0.63, "unenhanced_sommerfeld_coefficient_mJ_per_K2_per_mol_of_atoms": 1.49, "density_g_per_cm3": 5.27, "volume_Å3_per_atom": 16.55, "magnetic_order": "ferromagnetic", "kind_of_order_is_decided_in_this_method": true, "net_moment_μB_per_formula_unit": 1.0, "formation_energy_with_spin_orbit_eV_per_atom": -1.177, "band_gap_with_spin_orbit_eV": 0.0, "states_at_fermi_level_with_spin_orbit_per_eV_per_atom": 0.63, "dimensions_of_bonding": 3, "is_polar": false, "nearest_neighbours_Å": {"I–O": 1.88, "Cd–O": 2.25, "Ba–O": 2.7}, "neighbours": {"Ba": "6 O at 2.70 Å [BaO₆ octahedron, angles 85 to 102°]", "Cd": "6 O at 2.25 Å", "I": "6 O at 1.88 Å [IO₆ octahedron, angles 86 to 95°]", "O": "1 I at 1.88 Å, 1 Cd at 2.25 Å (I–O–Cd 102°) and 1 Ba at 2.70 Å"}, "lowest_mixture_of_other_formulas": [{"formula": "Cd5I2O12", "space_group": "P2_1", "share_of_atoms": 0.422, "formation_energy_eV_per_atom": -0.886, "structure_is_by_analogy": true}, {"formula": "Ba5I2O12", "space_group": "Pnma", "share_of_atoms": 0.369, "formation_energy_eV_per_atom": -2.07, "structure_is_from": "the Materials Project"}, {"formula": "Ba(IO3)2", "space_group": "C2/c", "share_of_atoms": 0.125, "formation_energy_eV_per_atom": -1.139, "structure_is_from": "the Materials Project"}, {"formula": "O2", "space_group": "C2/m", "share_of_atoms": 0.083, "formation_energy_eV_per_atom": -0.028, "structure_is_from": "the Materials Project"}], "energy_above_that_mixture_meV_per_atom": 96}, "notes_on_the_results": {"notes": ["Through its 6 O, Ba shares corners with 6 Cd and 6 I. Through its 6 O, Cd shares edges with 3 I, and corners with 6 Ba. Through its 6 O, I shares edges with 3 Cd, and corners with 6 Ba."]}, "run_times": {"relaxation_and_ground_state": ["The learned potential PET-MAD, first guess at the structure, which DFT may not use (9 atoms): 20 s on 4 vCPUs (AMD EPYC).", "Our DFT code, r²SCAN single point, 7 runs: from 6 s (9 atoms, 4×4×4 k-mesh, spin-polarised) to 15 s (9 atoms, 9×9×9 k-mesh) on 4 vCPUs (AMD EPYC), summing to 60 s.", "Our DFT code, r²SCAN single point, 5 runs (spin-polarised): from 12 s (18 atoms, 147 k-points) to 19 s (18 atoms, 96 k-points, light settings) on 16 vCPUs, summing to 76 s.", "Our DFT code, r²SCAN relaxation, 3 runs (spin-polarised): from 9 s (9 atoms, 7×7×7 k-mesh, 5 steps) to 78 s (18 atoms, 128 k-points, 10 steps) on 16 vCPUs, summing to 2.0 min.", "Our DFT code, r²SCAN single point with band energies, 2 runs (9 atoms, 9×9×9 k-mesh, spin-polarised): 13 s (bands at 176 k-points) and 16 s (bands at 14 k-points) on 16 vCPUs.", "Our DFT code, r²SCAN single point with density of states (9 atoms, 150 k-points, 1,200-point k-mesh for the density of states, spin-polarised): 62 s on 16 vCPUs (Intel Xeon).", "Our DFT code, r²SCAN+SOC single point with density of states (9 atoms, 150 k-points, 1,200-point k-mesh for the density of states): 27 s on 16 vCPUs (AMD EPYC).", "Together these used 89 vCPU-minutes."]}}